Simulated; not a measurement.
{"material": "amorphous SiO₂/largely crystalline HfO₂ with an oxide layer of 75% Ac and 25% Pb", "family": "dipole layers between amorphous silica and largely crystalline hafnia", "design": {"dopant": "Pb", "codopant": "Ac", "share": 75}, "added_cations_1e14_per_cm2": {"Ac": 5.44, "Pb": 1.81}, "method": "Learned potentials made this structure. NEP89 quenched the two films, and PET-MAD relaxed them, and then, with every mass set to 25 u, melted the middle of the stack at 5000 K, held it at 3200 K for 4.5 ps, cooled it to 1400 K in 9 ps and then to 100 K, and relaxed it. r²SCAN at 500 eV (PAW, Γ point, dipole correction) then relaxed it for up to 12 steps, towards 0.12 eV/Å. Atoms tagged 0 stayed where the potentials put them, and those tagged 2 moved as one body. The undoped stacks' and crystalline oxides' values were calculated beforehand in the DFT code, with the same PAW files. A threshold shift is the vacuum step of a blank, which is the same stack with a layer of HfO₂, less this stack's.", "check_against_measurements": "This method missed its check: for six elements, differences between mean shifts were 0.32 V off, where 0.25 was allowed and predicting no change gives 0.44. That supports a large change's direction, and not its size. The other quantities are unchecked. No measured shift was compared for Ac. No measured shift was compared for Pb.", "limits": "There is no silicon channel, gate metal or fixed charge, and the layer was put at the interface by hand. The potentials have no explicit long-range electrostatics. PET-MAD's energies favour large dipoles more than r²SCAN's do, so it probably exaggerates differences between layers. The slab's free faces can set its gap. The melt's height is fixed by an assumed volume for each oxide, which the added thickness mostly repeats.", "note": "This is one small glass. Its step scatters from glass to glass by 0.6 to 1.2 V, depending on the layer, so only the mean of many is a prediction. A state's shares are as the DFT code divides it among the atoms, and another division would give other shares.", "zero_of_the_shifts": "The blank only adds HfO₂ to HfO₂, which should shift nothing, yet its vacuum step lies 0.26 ± 0.05 V from that of the stack with no layer, for an unknown cause. So the zero of these shifts is unsure by about that much, and those from the blank were mostly more negative than the measured ones.", "threshold_shift_of_all_cells_V": {"mean": -0.815, "standard_error": 0.072, "cells": 127, "mean_from_the_stack_with_no_layer": -0.549}, "r2SCAN": {"vacuum_step_hafnia_less_silica_eV": 0.85, "slab_gap_eV": 3.305, "highest_filled_state_shares": {"O": 0.96, "Si": 0.0, "Hf": 0.04, "Ac": 0.0, "Pb": 0.0}, "lowest_empty_state_shares": {"O": 0.69, "Si": 0.26, "Hf": 0.0, "Ac": 0.02, "Pb": 0.02}, "threshold_shift_V": -2.552, "largest_force_left_eV_per_angstrom": 0.093, "dopants": {"Ac": {"effective_coordination_number": 5.19, "oxygen_bond_angstrom": 2.493, "share_of_its_oxygens_on_Si": 0.15, "share_of_its_oxygens_on_Hf": 0.88}, "Pb": {"effective_coordination_number": 4.27, "oxygen_bond_angstrom": 2.407, "share_of_its_oxygens_on_Si": 0.33, "share_of_its_oxygens_on_Hf": 1.0}}, "Si_O_Si_bridges": 45, "oxygens_on_one_Si": 6, "O_O_bonds": 0}, "structure_from_the_learned_potentials": {"cell_angstrom": [10.5, 10.5, 30.0], "elements": "O O O O O Si Si Si Si O Si Si O O O O O O O O Si Si O O Si Si O O O O Si O O Si Si O O Si O O Si Si Si Si O Si O O O O O O Si Si O O O Si O O O O O Si O O O O O Si O O Hf O Hf Hf Hf Hf O O O O O O O O O O O Hf O O O O O O O O O O O O O O Hf Hf Hf O O O O O Hf Hf Hf O O O O O Hf Hf Hf Hf Hf Hf O Hf O Hf Hf O O O O O Hf Hf O O Hf O O O O O Ac Ac Ac Ac O Ac O O O O Pb Pb O Ac O O O", "tags": "0110100111100100111001010110001111000011111110111000011100000000001110012211112111212112212221211212122112122121212112121221222211221111212221121111111111111111111", "positions_angstrom": [[1.5, 6.109, 8.72], [0.343, 1.922, 11.686], [8.794, 7.96, 12.158], [9.453, 1.032, 5.393], [7.011, 5.681, 12.819], [4.208, 8.184, 6.398], [9.647, 2.476, 6.188], [0.446, 5.976, 13.431], [10.288, 8.292, 11.734], [4.281, 1.731, 11.433], [7.367, 4.05, 9.693], [3.072, 6.487, 8.586], [7.533, 4.379, 8.089], [1.595, 5.275, 14.257], [8.498, 3.562, 5.774], [2.8, 2.696, 7.712], [2.121, 1.489, 9.941], [10.5, 5.083, 12.116], [5.517, 7.301, 11.57], [9.347, 2.106, 7.751], [7.524, 4.675, 6.503], [10.064, 4.676, 10.629], [7.769, 8.031, 7.832], [2.47, 3.441, 11.788], [6.704, 9.218, 7.861], [0.163, 6.954, 9.051], [6.373, 2.123, 13.138], [3.265, 4.152, 5.628], [8.193, 6.123, 6.118], [9.105, 8.671, 5.592], [1.467, 2.685, 10.807], [4.811, 4.526, 11.954], [9.339, 0.507, 9.864], [6.931, 1.678, 11.677], [9.963, 10.041, 5.904], [0.976, 9.902, 5.385], [5.645, 8.907, 6.676], [2.952, 1.328, 8.576], [6.317, 0.332, 10.984], [8.657, 8.705, 15.224], [5.919, 5.702, 11.645], [4.815, 8.144, 10.357], [9.8, 0.75, 11.365], [3.992, 3.153, 12.271], [9.639, 5.941, 9.752], [2.338, 2.895, 6.155], [8.454, 1.199, 12.154], [3.704, 6.993, 9.994], [6.533, 5.334, 10.195], [3.351, 7.867, 7.751], [0.69, 3.065, 6.023], [9.98, 10.101, 7.526], [4.397, 5.188, 6.266], [4.782, 0.483, 10.476], [5.822, 8.789, 9.24], [4.082, 9.543, 10.931], [5.934, 4.643, 6.063], [2.359, 10.478, 6.0], [3.961, 5.355, 7.834], [3.424, 9.337, 5.578], [2.252, 0.192, 7.632], [2.692, 1.472, 5.405], [4.458, 0.77, 8.84], [8.807, 7.499, 6.725], [10.143, 7.243, 7.588], [4.354, 6.725, 5.651], [0.294, 8.133, 10.179], [8.736, 3.796, 10.544], [6.677, 2.704, 10.388], [9.003, 0.622, 8.308], [7.481, 0.161, 7.878], [10.498, 9.924, 12.046], [3.989, 5.057, 24.186], [5.139, 3.306, 24.611], [5.753, 6.976, 18.761], [6.842, 8.953, 16.223], [7.74, 5.005, 20.444], [2.636, 8.602, 20.504], [10.389, 3.316, 24.615], [1.597, 1.495, 18.229], [6.774, 4.999, 18.623], [10.027, 1.075, 19.874], [2.697, 3.314, 24.562], [8.432, 2.761, 18.878], [5.459, 5.057, 22.797], [5.661, 1.656, 18.566], [4.346, 8.068, 19.659], [5.458, 8.559, 22.795], [10.385, 10.315, 24.61], [7.906, 7.286, 13.884], [7.943, 10.313, 24.561], [7.985, 8.563, 22.603], [5.46, 1.56, 22.792], [6.365, 3.347, 16.03], [2.694, 10.31, 24.558], [0.161, 7.125, 17.495], [3.987, 2.603, 16.57], [2.738, 1.566, 22.603], [3.543, 0.491, 20.055], [2.736, 8.564, 22.598], [9.597, 6.116, 14.329], [5.136, 10.309, 24.608], [5.134, 6.807, 24.61], [4.132, 3.437, 19.636], [0.532, 8.98, 17.293], [1.324, 10.316, 23.085], [1.57, 1.342, 20.228], [7.987, 5.062, 22.606], [10.385, 6.812, 24.611], [6.801, 3.144, 20.956], [7.942, 6.816, 24.561], [6.754, 0.427, 15.81], [6.577, 3.31, 23.086], [8.173, 1.555, 20.491], [1.327, 3.316, 23.087], [1.303, 3.187, 20.914], [6.62, 6.623, 20.684], [7.989, 1.565, 22.604], [5.033, 8.294, 16.957], [7.946, 3.313, 24.562], [5.013, 1.76, 20.413], [3.986, 8.558, 24.184], [9.237, 8.562, 24.189], [5.286, 3.614, 17.885], [6.573, 6.809, 23.086], [9.24, 5.062, 24.19], [2.692, 6.814, 24.554], [3.992, 1.559, 24.186], [4.5, 5.582, 17.696], [10.073, 2.101, 17.92], [6.575, 10.311, 23.085], [0.208, 8.564, 22.799], [1.329, 10.088, 21.074], [7.235, 5.979, 15.459], [0.818, 7.51, 12.776], [1.813, 9.178, 15.848], [9.24, 1.565, 24.19], [5.349, 1.871, 15.056], [0.21, 1.568, 22.799], [2.738, 5.059, 22.601], [1.322, 6.813, 23.082], [1.624, 6.971, 20.851], [9.46, 5.388, 19.707], [0.208, 5.063, 22.797], [1.1, 1.169, 14.435], [7.382, 7.783, 17.854], [1.8, 3.218, 15.488], [9.027, 5.578, 17.32], [9.209, 0.66, 14.831], [3.747, 10.446, 17.572], [0.736, 3.803, 9.924], [1.794, 5.009, 19.563], [4.108, 0.295, 15.117], [6.626, 0.353, 20.762], [1.917, 9.146, 18.653], [9.617, 2.681, 15.986], [7.89, 4.052, 14.4], [4.857, 6.398, 15.489], [3.919, 2.861, 13.85], [2.443, 9.967, 13.778], [9.815, 0.143, 17.105], [6.205, 8.216, 14.47], [0.592, 3.929, 17.717]]}, "structure_after_r2SCAN": {"cell_angstrom": [10.5, 10.5, 30.0], "elements": "O O O O O Si Si Si Si O Si Si O O O O O O O O Si Si O O Si Si O O O O Si O O Si Si O O Si O O Si Si Si Si O Si O O O O O O Si Si O O O Si O O O O O Si O O O O O Si O O Hf O Hf Hf Hf Hf O O O O O O O O O O O Hf O O O O O O O O O O O O O O Hf Hf Hf O O O O O Hf Hf Hf O O O O O Hf Hf Hf Hf Hf Hf O Hf O Hf Hf O O O O O Hf Hf O O Hf O O O O O Ac Ac Ac Ac O Ac O O O O Pb Pb O Ac O O O", "tags": "0110100111100100111001010110001111000011111110111000011100000000001110012211112111212112212221211212122112122121212112121221222211221111212221121111111111111111111", "positions_angstrom": [[1.5, 6.109, 8.72], [0.33, 1.978, 11.64], [8.85, 7.956, 12.022], [9.453, 1.032, 5.393], [7.061, 5.724, 12.75], [4.208, 8.184, 6.398], [9.647, 2.476, 6.188], [0.562, 6.048, 13.373], [10.344, 8.335, 11.676], [4.287, 1.771, 11.39], [7.378, 4.084, 9.696], [3.072, 6.487, 8.586], [7.533, 4.379, 8.089], [1.754, 5.391, 14.163], [8.498, 3.562, 5.774], [2.8, 2.696, 7.712], [2.098, 1.502, 9.914], [10.601, 5.122, 12.071], [5.529, 7.335, 11.539], [9.347, 2.106, 7.751], [7.524, 4.675, 6.503], [10.077, 4.713, 10.626], [7.769, 8.031, 7.832], [2.504, 3.495, 11.682], [6.704, 9.218, 7.861], [0.174, 6.974, 9.052], [6.401, 2.212, 13.031], [3.265, 4.152, 5.628], [8.193, 6.123, 6.118], [9.105, 8.671, 5.592], [1.46, 2.725, 10.766], [4.827, 4.577, 11.849], [9.364, 0.498, 9.843], [6.962, 1.71, 11.614], [9.963, 10.041, 5.904], [0.976, 9.902, 5.385], [5.645, 8.907, 6.676], [2.952, 1.328, 8.576], [6.33, 0.353, 10.949], [8.747, 8.817, 15.066], [5.952, 5.743, 11.611], [4.813, 8.168, 10.348], [9.824, 0.776, 11.339], [4.015, 3.217, 12.212], [9.639, 5.977, 9.745], [2.338, 2.895, 6.155], [8.467, 1.21, 12.096], [3.701, 7.012, 9.982], [6.539, 5.38, 10.141], [3.351, 7.867, 7.751], [0.69, 3.065, 6.023], [9.98, 10.101, 7.526], [4.397, 5.188, 6.266], [4.792, 0.51, 10.475], [5.819, 8.794, 9.219], [4.084, 9.567, 10.907], [5.934, 4.643, 6.063], [2.359, 10.478, 6.0], [3.961, 5.355, 7.834], [3.424, 9.337, 5.578], [2.252, 0.192, 7.632], [2.692, 1.472, 5.405], [4.458, 0.77, 8.84], [8.807, 7.499, 6.725], [10.143, 7.243, 7.588], [4.354, 6.725, 5.651], [0.352, 8.189, 10.113], [8.722, 3.866, 10.59], [6.712, 2.694, 10.282], [9.003, 0.622, 8.308], [7.481, 0.161, 7.878], [10.535, 9.962, 11.999], [4.243, 5.243, 24.05], [5.393, 3.492, 24.474], [5.935, 7.108, 18.644], [6.964, 9.059, 16.103], [7.944, 5.186, 20.329], [2.857, 8.783, 20.39], [10.643, 3.502, 24.478], [1.758, 1.606, 18.065], [6.951, 5.147, 18.508], [10.205, 1.28, 19.784], [2.951, 3.5, 24.425], [8.612, 2.954, 18.741], [5.714, 5.243, 22.66], [5.95, 1.833, 18.532], [4.543, 8.222, 19.52], [5.713, 8.745, 22.658], [10.64, 10.501, 24.473], [7.988, 7.352, 13.816], [8.198, 10.499, 24.424], [8.24, 8.749, 22.466], [5.714, 1.746, 22.655], [6.488, 3.462, 15.9], [2.948, 10.497, 24.421], [0.37, 7.257, 17.354], [4.177, 2.634, 16.521], [2.992, 1.752, 22.466], [3.737, 0.652, 19.907], [2.991, 8.75, 22.461], [9.712, 6.192, 14.257], [5.39, 10.496, 24.471], [5.388, 6.994, 24.473], [4.337, 3.569, 19.531], [0.663, 9.129, 17.255], [1.579, 10.502, 22.948], [1.76, 1.515, 20.076], [8.242, 5.248, 22.469], [10.639, 6.998, 24.474], [7.018, 3.323, 20.838], [8.196, 7.002, 24.424], [6.836, 0.534, 15.721], [6.832, 3.496, 22.948], [8.325, 1.718, 20.34], [1.582, 3.502, 22.95], [1.544, 3.349, 20.783], [6.823, 6.799, 20.551], [8.243, 1.751, 22.467], [5.171, 8.355, 16.82], [8.2, 3.499, 24.425], [5.188, 1.915, 20.342], [4.241, 8.745, 24.047], [9.491, 8.748, 24.052], [5.5, 3.725, 17.796], [6.828, 6.995, 22.949], [9.494, 5.248, 24.053], [2.947, 7.0, 24.417], [4.246, 1.745, 24.049], [4.641, 5.681, 17.6], [10.229, 2.245, 17.815], [6.83, 10.497, 22.948], [0.463, 8.75, 22.662], [1.554, 10.276, 20.944], [7.35, 6.074, 15.366], [0.904, 7.568, 12.678], [1.918, 9.343, 15.8], [9.495, 1.751, 24.053], [5.443, 1.956, 14.971], [0.464, 1.754, 22.662], [2.992, 5.245, 22.464], [1.577, 6.999, 22.945], [1.841, 7.169, 20.746], [9.652, 5.578, 19.601], [0.462, 5.25, 22.66], [1.191, 1.262, 14.308], [7.541, 7.942, 17.73], [1.939, 3.291, 15.441], [9.219, 5.686, 17.204], [9.333, 0.784, 14.767], [3.883, 10.56, 17.446], [0.697, 3.81, 9.863], [2.012, 5.207, 19.442], [4.218, 0.382, 14.949], [6.819, 0.492, 20.691], [2.081, 9.286, 18.565], [9.755, 2.83, 15.884], [8.0, 4.122, 14.332], [4.926, 6.508, 15.416], [3.976, 2.966, 13.785], [2.522, 10.006, 13.687], [9.91, 0.277, 17.04], [6.301, 8.287, 14.352], [0.758, 4.058, 17.62]]}, "run_times": ["melt and quench of 2 cells with the learned potential PET-MAD, 64 runs (163 atoms): 2,033 to 6,212 s each on 4 vCPUs (AMD EPYC, Intel Xeon).", "r²SCAN relaxation, 128 runs (163 atoms): 341 to 1,994 s each on 16 vCPUs (AMD EPYC, Intel Xeon).", "HSE06 single point, 4 runs (163 atoms): 802 to 1,280 s each on 16 vCPUs (AMD EPYC, Intel Xeon)."]}